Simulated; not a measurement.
{"formula": "Ca3IrO6", "space_group": "P2_1/c", "property": "orbital make-up of the electronic states", "method": {"name": "r²SCAN, with Löwdin's projections of the states", "program": "our DFT code", "known_error": "In our tests on 61 crystals, our DFT code and VASP agreed within 0.05 eV on a centre and 1 point on a share nine times in ten, but another choice of orbitals often changes a share by 10 to 60% of itself, and typically moves a centre by 0.1 eV, or by 0.3 for an early metal's d and 0.7 for a metal's p."}, "notes": ["Our DFT code projects the states on free atoms' orbitals, made orthogonal by Löwdin's method, and our own script averages over energy, so counts and shares are approximate.", "A shell's centre is the mean energy of the middle 80% of its filled states, over all its element's atoms, and its marks are the means around their 10% and 90% points. Its count includes its share of the bonds, so a formally empty shell has one too.", "What a shell has below the lowest energy that is counted, as in the 2s bands of N, O and F, is left out, so its count can be short.", "Energies are from the valence-band top, and states are counted down to −12 eV. A shell may have gaps between its marks, so its centre is a mean and needn't be a level. Weight in a distant band can pull a mark far out, and the centre too.", "The shares of the highest filled and the lowest empty state are means over any states that are degenerate with them. Those within 0.3 eV can differ, since a flatter band nearby can outweigh that state.", "The rest of the states lies in shells that aren't named, such as most elements' outer s, or in no orbital, as between the atoms. Most metals' empty p shells aren't projected on, so their neighbours' counts and shares take in part of that weight.", "The empty d shell of Ca is projected on for the shares, and not for the counts.", "The d shell of Ca is wide enough to take in part of the neighbours' states, so its weight in the filled states can be too high.", "These states are calculated without spin–orbit coupling, which would split Ir 5d.", "The remaining notes are on the crystal's structure and ground state.", "The magnetic orders were compared without spin–orbit coupling, which is strong on Ir, and can change which is lowest.", "r²SCAN can choose the wrong magnetic order, or give one to a crystal that really has none."], "caution": "The crystal's structure or ground state is in some doubt; see the notes after the results.", "values": {"filled_shells": {"Ir 5d": {"electrons_per_atom": 6.0, "centre_eV": -5.09, "lower_mark_eV": -6.3, "upper_mark_eV": -0.4}, "O 2p": {"electrons_per_atom": 5.1, "centre_eV": -2.64, "lower_mark_eV": -5.7, "upper_mark_eV": -0.9}}, "shares_within_0.3_eV_of_the_valence_band_top_percent": {"O 2p": 60, "Ir 5d": 34, "Ca 3d": 3, "the rest": 3}, "shares_within_0.3_eV_of_the_conduction_band_bottom_percent": {"Ir 5d": 52, "O 2p": 38, "Ca 3d": 7, "the rest": 3}, "shares_of_the_highest_filled_state_percent": {"O 2p": 61, "Ir 5d": 34, "Ca 3d": 3, "the rest": 2}, "shares_of_the_lowest_empty_state_percent": {"Ir 5d": 55, "O 2p": 32, "Ca 3d": 10, "the rest": 3}}, "structure": {"cell": {"a": 5.518, "b": 5.807, "c": 9.688, "beta": 124.67}, "sites": [["Ca", "2a", 0, 0, 0], ["Ca", "4e", 0.2636, 0.0617, 0.7456], ["Ir", "2d", 0.5, 0, 0.5], ["O", "4e", 0.1586, 0.0515, 0.2738], ["O", "4e", 0.2679, 0.6779, 0.0519], ["O", "4e", 0.4003, 0.2235, 0.0694]], "relaxed_in": "r²SCAN", "starting_structure": "a calculated one from the Open Quantum Materials Database"}, "ground_state": {"method": "r²SCAN", "program": "our DFT code", "energy_above_hull_meV_per_atom": 0, "magnetic_order": "antiferromagnetic"}, "notes_on_the_results": {"notes": ["The remaining notes are on the crystal's structure and ground state.", "Without a U, the gap in r²SCAN of a compound with moments on an open d shell can be several times too narrow."]}, "run_times": {"this_property": ["Our DFT code, r²SCAN single point with density of states, 2 runs (40 atoms, 4×4×4 k-mesh, 7×7×7 k-mesh for the density of states, spin-polarised): 9.0 to 10 min each on 16 vCPUs (AMD EPYC).", "Of these, the runs added for the analysis of the shells (methods run: r²SCAN) used 2.4 vCPU-hours.", "Of these, the runs added for the analysis of the band edges (methods run: r²SCAN) used 2.7 vCPU-hours.", "A calculation may also rest on runs that weren't added for it."]}}